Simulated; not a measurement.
{"formula": "Sc4AlGeN2", "space_group": "P-6m2", "property": "relaxed structure and formation energy", "method": {"name": "r²SCAN", "program": "dft", "known_error": "On compounds other than oxides and halides in our tests, it missed measured formation enthalpies by 0.06 eV per atom and volumes by 1.6% on average. Its competing phases and elements may have used any of our builds. Put on one zero, their energies agreed within 0.13 meV per atom in nine of ten, but about one magnetic run in fifty ended in another state."}, "notes": ["A learned potential took the relaxation's first steps, and DFT finished it. No distortion of lower symmetry was looked for, except any that an order of spins or orbitals brings, so the crystal may be unstable against one.", "The hull is built from a list of measured and predicted phases of these elements, in the same method. Most of those were relaxed by a learned potential and then loosely by DFT, which in a few left the potential's cell as it was.", "In our tests the cohesive energies of 22 transition metals missed by 0.4 eV per atom on average, and a compound carries its elements' errors in proportion.", "The states at the Fermi level are averaged over about 0.1 eV.", "A label such as Sc1 counts that element's sites, in the structure's order.", "Our list of phases has no other structure of this formula, so none was compared."], "values": {"formation_energy_eV_per_atom": -1.338, "energy_above_hull_meV_per_atom": 141, "cohesive_energy_eV_per_atom": 5.48, "band_gap_eV": 0.0, "states_at_fermi_level_per_eV_per_atom": 0.43, "unenhanced_sommerfeld_coefficient_mJ_per_K2_per_mol_of_atoms": 1.0, "density_g_per_cm3": 4.06, "volume_Å3_per_atom": 15.73, "magnetic_order": "none", "dimensions_of_bonding": 3, "is_polar": false, "nearest_neighbours_Å": {"Sc–N": 2.22, "Sc–Ge": 2.86, "Sc–Al": 3.02}, "neighbours": {"Sc1": "3 N at 2.22 Å, 3 Ge at 2.86 Å and 9 Sc (3 at 3.07 and 6 at 3.22 Å)", "Sc2": "3 N at 2.23 Å, 3 Al at 3.02 Å and 9 Sc (3 at 3.07 and 6 at 3.22 Å)", "Al": "6 Sc at 3.02 Å and 6 Al at 3.22 Å [anticuboctahedron]", "Ge": "6 Sc at 2.86 Å", "N": "6 Sc (3 at 2.22 and 3 at 2.23 Å) [NSc₆ octahedron]"}, "shortest_distances_of_other_pairs_Å": {"Ge–Ge": 3.22}, "lowest_mixture_of_other_formulas": [{"formula": "ScN", "space_group": "Fm-3m", "share_of_atoms": 0.5, "formation_energy_eV_per_atom": -2.18, "structure_is_from": "the Materials Project"}, {"formula": "Sc5Ge3", "space_group": "P6_3/mcm", "share_of_atoms": 0.2, "formation_energy_eV_per_atom": -0.919, "structure_is_from": "the Materials Project"}, {"formula": "ScAl2", "space_group": "Fd-3m", "share_of_atoms": 0.169, "formation_energy_eV_per_atom": -0.53, "structure_is_from": "the Materials Project"}, {"formula": "Sc11Al2Ge8", "space_group": "I4/mmm", "share_of_atoms": 0.131, "formation_energy_eV_per_atom": -0.882, "structure_is_from": "the Materials Project"}], "energy_above_that_mixture_meV_per_atom": 141}, "structure": {"cell": {"a": 3.221, "c": 14.007}, "sites": [["Sc", "2g", 0, 0, 0.3447], ["Sc", "2h", "1/3", "2/3", 0.1703], ["Al", "1a", 0, 0, 0], ["Ge", "1d", "1/3", "2/3", 0.5], ["N", "2i", "2/3", "1/3", 0.2583]], "relaxed_in": "r²SCAN", "before_relaxation": {"source": "a calculated one from the Open Quantum Materials Database", "space_group": "P-6m2", "cell": {"a": 3.217, "c": 14.035}, "sites": [["Sc", "2g", 0, 0, 0.3435], ["Sc", "2h", "1/3", "2/3", 0.1689], ["Al", "1a", 0, 0, 0], ["Ge", "1d", "1/3", "2/3", 0.5], ["N", "2i", "2/3", "1/3", 0.2568]]}}, "notes_on_the_results": {"notes": ["Through its 3 N, each Sc shares edges with 3 Sc, and corners with 9 Sc (Sc–N–Sc 92 to 180°). That count leaves out Al and Ge.", "The formation energy is relative to hcp Sc (ferromagnetic in r²SCAN, unlike the real metal; the moments lower that metal by about 40 meV per Sc atom), fcc Al, diamond Ge and N₂ molecules.", "No lower state came from starting with parallel spins."]}, "run_times": {"relaxation_and_ground_state": ["The learned potential PET-MAD, first guess at the structure, which DFT may not use (8 atoms): 11 s on 4 vCPUs (AMD EPYC).", "r²SCAN single point, 5 runs (8 atoms): from 6 s (363 k-points, light settings) to 28 s (98 k-points, spin-polarised) on 4 vCPUs, summing to 91 s.", "r²SCAN relaxation (8 atoms, 432 k-points, 5 steps): 35 s on 4 vCPUs (Intel Xeon).", "r²SCAN relaxation (8 atoms, 900 k-points, 5 steps): 12 s on 16 vCPUs (Intel Xeon).", "r²SCAN single point with band energies (8 atoms, 432 k-points, bands at 150 k-points): 46 s on 4 vCPUs (Intel Xeon).", "Together these used 15 vCPU-minutes."]}}